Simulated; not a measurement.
{"series": "The Mo adatom on MoSi2 (C11b)", "what_changes": "the face", "about": "These values are gathered from the members' own records, and the series may have further members that aren't given here. A pair of members is compared in the methods that have both. The methods disagree on it if two put it in opposite orders, each by more than any stated margin, and it's otherwise too close to tell if one is within that margin. Signs are counted likewise. A percentage is null where the mean size is within the margin. Agreement between methods doesn't show that they're right.", "quantities": [{"quantity": "its migration barrier in the easiest direction, in eV", "methods_and_checks": ["Plane-wave DFT, on the structures of each member's meta-GGA, which began from a learned potential's search. PBEsol and RPBE are single points. A migration barrier is the highest saddle of the lowest route found on which the defect advances without end, over the lowest form that has the same atoms, which needn't lie on that route. The faces are bare and relaxed, and are ideal cuts unless a note says otherwise. A plane's energy here is the mean of an ideal cut's two sides, so a single face of another plane can be lower. This method missed its lab check. The main method differed from 11 measured barriers of a metal's own adatom, on faces of Al, Cu, Ir, Rh and W, by 22% on average (9 too high), and gave no value for 1 more. Our limit for passing is 20%. Vacancies, formation energies and compounds' faces are unchecked."], "members": [{"member": "(001)"}, {"member": "(101)", "note": "Its cell has 80 sites. In r²SCAN the Si adatom on (101) forms for under 0.15 eV, so in equilibrium this face wouldn't stay as it was cut.", "r²SCAN": 0.97, "PBEsol": 0.95, "RPBE": 0.88}, {"member": "(103)"}, {"member": "(110)", "note": "Its cell has 120 sites. In r²SCAN the Mo adatom on (110) rests at 0 K as Mo on Si's site and Si adatom, which is 1.58 eV lower, and its barrier counts from there. From the route's own lowest form its barrier is 0.16 eV in r²SCAN. The search found other magnetic states, lower by up to 0.12 eV in r²SCAN. Their energies are used, but their structures weren't relaxed again. r²SCAN tends to overstate metals' magnetism. In r²SCAN the Mo vacancy on (110) forms for under 0.15 eV, so in equilibrium this face wouldn't stay as it was cut. In r²SCAN the Si adatom on (110) forms for under 0.15 eV, so in equilibrium this face wouldn't stay as it was cut.", "r²SCAN": 1.74, "PBEsol": 1.72, "RPBE": 1.67}, {"member": "(112)", "note": "Its cell has 210 sites. Its face's top atoms have shifted, to a form that DFT puts under the ideal cut. The potential's search left paths untried or unsettled that might be lower. Its lowest form, or one on its route, disturbs atoms half a cell apart, and so feels its own image. A larger cell could change its energies by more than in our tests. No wider cell was run, for its cost. The search found other magnetic states, lower by up to 0.18 eV in r²SCAN and 0.08 eV in RPBE. Their energies are used, but their structures weren't relaxed again. r²SCAN tends to overstate metals' magnetism. In r²SCAN the Si adatom on (112) forms for under 0.15 eV, so in equilibrium this face wouldn't stay in this form.", "r²SCAN": 1.56, "PBEsol": 1.6, "RPBE": 1.41}]}, {"quantity": "its activation energy in the easiest direction, with its effective formation from the bulk at the exact composition, in eV", "methods_and_checks": ["Plane-wave DFT, on the structures of each member's meta-GGA, which began from a learned potential's search. PBEsol and RPBE are single points. A migration barrier is the highest saddle of the lowest route found on which the defect advances without end, over the lowest form that has the same atoms, which needn't lie on that route. The faces are bare and relaxed, and are ideal cuts unless a note says otherwise. A plane's energy here is the mean of an ideal cut's two sides, so a single face of another plane can be lower. This method missed its lab check. The main method differed from 11 measured barriers of a metal's own adatom, on faces of Al, Cu, Ir, Rh and W, by 22% on average (9 too high), and gave no value for 1 more. Our limit for passing is 20%. Vacancies, formation energies and compounds' faces are unchecked."], "members": [{"member": "(001)"}, {"member": "(101)", "note": "Its cell has 80 sites. In r²SCAN the Si adatom on (101) forms for under 0.15 eV, so in equilibrium this face wouldn't stay as it was cut. This crystal has few states at its Fermi level, so its defects' energies settle slowly with the cell. ", "r²SCAN": 3.09, "PBEsol": 3.0, "RPBE": 2.81}, {"member": "(103)"}, {"member": "(110)", "note": "Its cell has 120 sites. In r²SCAN the Mo adatom on (110) rests at 0 K as Mo on Si's site and Si adatom, which is 1.58 eV lower, and its barrier counts from there. From the route's own lowest form its barrier is 0.16 eV in r²SCAN. The search found other magnetic states, lower by up to 0.12 eV in r²SCAN. Their energies are used, but their structures weren't relaxed again. r²SCAN tends to overstate metals' magnetism. In r²SCAN the Mo vacancy on (110) forms for under 0.15 eV, so in equilibrium this face wouldn't stay as it was cut. In r²SCAN the Si adatom on (110) forms for under 0.15 eV, so in equilibrium this face wouldn't stay as it was cut. This crystal has few states at its Fermi level, so its defects' energies settle slowly with the cell. ", "r²SCAN": 3.7, "PBEsol": 3.76, "RPBE": 3.35}, {"member": "(112)", "note": "Its cell has 210 sites. Its face's top atoms have shifted, to a form that DFT puts under the ideal cut. The potential's search left paths untried or unsettled that might be lower. Its lowest form, or one on its route, disturbs atoms half a cell apart, and so feels its own image. A larger cell could change its energies by more than in our tests. No wider cell was run, for its cost. The search found other magnetic states, lower by up to 0.18 eV in r²SCAN and 0.08 eV in RPBE. Their energies are used, but their structures weren't relaxed again. r²SCAN tends to overstate metals' magnetism. In r²SCAN the Si adatom on (112) forms for under 0.15 eV, so in equilibrium this face wouldn't stay in this form. This crystal has few states at its Fermi level, so its defects' energies settle slowly with the cell. ", "r²SCAN": 3.78, "PBEsol": 3.75, "RPBE": 3.4}]}]}